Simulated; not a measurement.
{"what": "The least recoil energy that knocks Cl off a surface, as in sputtering and in the ion step of plasma atomic layer etching", "surface": "bare Cu(110), then modified (added Cl: 4 in the cell, or 5.6 per nm²)", "kick": "It's given to the Cl atom, along the outward normal.", "series": "Other records change the material, its ending, the modifier, its coverage, the kicked atoms or the angle.", "method": "Born–Oppenheimer molecular dynamics in plane-wave PAW DFT, with r²SCAN in VASP, a cutoff of 400 eV and no dipole correction. It has a shifted 2×2 mesh, Gaussian smearing of 0.2 eV, whose free energy it follows, and the PAW files Cl and Cu.", "search": "The kicked atoms are given one common velocity, and the rest start still, at 0 K. Velocity Verlet moves them on VASP's forces, with no thermostat and a time step that keeps each move under about 0.1 Å. As bonds stretch, the electrons are solved again from spin-polarised starts, and a lower state is taken. A trial near the threshold then goes back to about where that state became the lower. The energy that it still gains is added to the outward motion of the kicked atoms and their ligands. A trial ends once the leading atom has turned back, or has come clear, with whatever it carries, by 2.5 Å more than the covalent radii's sum and at least 4 Å, or by 0.8 Å less once it's over the whole slab and pulled by under 0.2 eV/Å. One that does neither in 1.6 ps or 700 steps, or that nears the slab's next image, counts as not leaving. One that is clear counts as leaving if it has energy to spare. That is its kinetic energy along the normal, less the binding that remains and the numerical drift of the total energy, of which a hot molecule, or one with atoms that weren't kicked, is charged only its rise's share. The binding comes from the slab and the fragment calculated apart, each neutral and as it stands. Kicks are tried until one that takes it off and one that doesn't lie within 6%. That assumes that a stronger kick never does less, which can fail where the atom runs into others or can take them with it. Where that seemed likely, a weaker kick was tried too.", "limits": "This is one site and one direction, and counts only the first flight. What leaves is taken to be neutral, and the electrons stay in their lowest state that was found. Their total spin is free to change, which a real flight may be too quick for, and would then cost more. There are no vibrations, which would spread the threshold, and no spin–orbit coupling, which would lower it for a heavy open-shell atom. It isn't the ion energy at which sputtering begins, since an ion passes on only part of its energy, and that has to be turned outwards.", "check_against_measurements": "Three thresholds in r²SCAN were checked against electron-beam damage. A threshold's largest part is the energy to free an atom, which was checked by 24 elements' cohesive energies, without zero-point or spin–orbit terms. In r²SCAN those are a mean of 0.36 eV (6%) off, and the differences between elements 0.51 eV (25%), of which 94% have the right sign. The three thresholds meet the marks that were set beforehand, but those differences miss theirs, of 20%, so a comparison between elemental solids is rough. Its bonds to other elements weren't checked.", "slab": "Cu₆₄Cl₄, over 72 Å². The slab was cut from the bulk crystal, with 8 atomic layers. The lowest 3 are held at the bulk's places. The modified layer is the lowest, in r²SCAN+rVV10 in our DFT code, of those that learned potentials proposed after 7,424 trial structures. A plasma leaves a layer that is less ordered, and often thicker. Its lattice is r²SCAN+rVV10's, from our DFT code. Its free atoms were relaxed in r²SCAN in VASP, to a largest force of 0.03 eV/Å.", "threshold_in_r²SCAN": {"eV": 3.91, "between_eV": [3.841, 4.052], "found": "where the spare energy vanishes, by interpolation", "the_Cl_leaves_just_above_it_as": "Cl", "ratio_to_the_frozen_removal_energy": 1.07}, "the_kicked_atoms": {"about": "In r²SCAN, before the kick. Bonds are judged by distance, up to 1.25 times the covalent radii's sum, but none is counted between a compound's cations, and only one for an H on a non-metal. Bader's charges scatter by about 0.1 e between like atoms.", "kicked_mass_Da": 35.5, "depth_of_the_Cl_under_the_highest_atom_Å": 0.0, "bonds_to_the_rest_Å": {"Cl–Cu": [2.22, 2.22]}, "Bader_charges_e": {"the_kicked_Cl": -0.5, "mean_of_the_atoms_that_hold_it": {"Cu": 0.22}}}, "frozen_removal_energy": {"about": "The energy to take the kicked atoms far away with every atom frozen, theirs and the slab's, as single points on the r²SCAN structure. The slab and the free atoms are each neutral, and each the lowest that a few starting spins led to. The other methods start from r²SCAN's electronic states, and only rVV10 has long-range dispersion. Nothing relaxes, so it's more than a desorption energy.", "eV": {"r²SCAN": 3.67, "r²SCAN+rVV10": 3.83, "PBEsol": 3.85, "RPBE": 3.11}, "the_methods": "agree that it costs energy", "spread_eV": 0.73, "spread_%_of_r²SCAN's": 20.0, "moments_in_r²SCAN_μB": {"free Cl": 1, "the slab that is left": 0.05}}, "trials_in_r²SCAN": [{"kick_eV": 3.841, "outcome": "Cl comes clear, but would fall back", "after_fs": 123, "steps_calculated": 37, "highest_rise_Å": 2.8, "kinetic_energy_along_the_normal_eV": 0.25, "binding_that_remains_eV": 0.41, "spare_eV": -0.08, "gained_by_changes_of_spin_state_eV": 0.03, "drift_of_the_total_energy_%_of_the_kick": -2.2}, {"kick_eV": 4.052, "outcome": "Cl leaves", "after_fs": 105, "steps_calculated": 35, "highest_rise_Å": 2.81, "kinetic_energy_along_the_normal_eV": 0.5, "binding_that_remains_eV": 0.41, "spare_eV": 0.15, "gained_by_changes_of_spin_state_eV": 0.03, "drift_of_the_total_energy_%_of_the_kick": -1.5}, {"kick_eV": 5.435, "outcome": "Cl leaves", "after_fs": 57, "steps_calculated": 27, "highest_rise_Å": 2.39, "kinetic_energy_along_the_normal_eV": 2.09, "binding_that_remains_eV": 0.51, "spare_eV": 1.6, "gained_by_changes_of_spin_state_eV": 0.01, "drift_of_the_total_energy_%_of_the_kick": -0.5}], "the_slowest_flight_that_left": {"about": "In r²SCAN, after the kick of 4.052 eV. The rise, the kinetic energy and the pull are along the normal, for the centre of mass of the kicked atoms with any ligands that hung on them, less any that have broken away. Their moment is that within the PAW spheres, which hold only part of it.", "columns": ["fs", "rise_Å", "kinetic_energy_eV", "the_cell's_potential_energy_eV", "pull_back_eV_per_Å", "moment_μB"], "rows": [[13.05, 0.59, 3.15, 0.88, 2.22, 0.0], [24.71, 1.03, 2.19, 1.79, 2.02, 0.0], [42.17, 1.56, 1.3, 2.63, 1.33, 0.0], [64.97, 2.08, 0.75, 3.18, 0.77, 0.0], [87.19, 2.51, 0.58, 3.34, 0.34, 0.41]], "hardest_pull_eV_per_Å": 2.27, "at_a_rise_of_Å": 0.67, "as_Cl_comes_clear": {"angle_from_the_normal_deg": 0, "kinetic_energy_of_its_sideways_motion_eV": 0.0, "kinetic_energy_of_the_slab_eV": 0.1, "largest_move_of_an_atom_of_the_slab_Å": 0.18}}, "least_energy_of_a_particle_that_could_give_the_kick": {"about": "By the kinematics of one elastic head-on collision, from the r²SCAN threshold. They hold only for one direct hit from behind the atom, as by an electron that has crossed a thin foil, and aren't thresholds for a plasma's ions.", "an_ion_eV": {"He": 10.7, "Ne": 4.23, "Ar": 3.93, "Kr": 4.68, "Xe": 5.84}, "an_electron_keV": 59.7}, "tests_of_the_method": {"The frozen removal energy in r²SCAN on a Γ-centred 3×5 mesh": {"eV": 3.72, "difference_eV": 0.05, "difference_%": 1.4}, "The frozen removal energy in r²SCAN with harder or semicore PAW files at 600 eV": {"eV": 3.73, "difference_eV": 0.06, "difference_%": 1.7}}, "structure": {"about": "In Å, with atoms counted from 0.", "cell": [[10.07, 0.0, 0.0], [0.0, 7.121, 0.0], [0.0, 0.0, 24.6]], "symbols": ["Cu", "Cu", "Cu", "Cu", "Cu", "Cu", "Cu", "Cu", "Cu", "Cu", "Cu", "Cu", "Cu", "Cu", "Cu", "Cu", "Cu", "Cu", "Cu", "Cu", "Cu", "Cu", "Cu", "Cu", "Cu", "Cu", "Cu", "Cu", "Cu", "Cu", "Cu", "Cu", "Cu", "Cu", "Cu", "Cu", "Cu", "Cu", "Cu", "Cu", "Cu", "Cu", "Cu", "Cu", "Cu", "Cu", "Cu", "Cu", "Cu", "Cu", "Cu", "Cu", "Cu", "Cu", "Cu", "Cu", "Cu", "Cu", "Cu", "Cu", "Cu", "Cu", "Cu", "Cu", "Cl", "Cl", "Cl", "Cl"], "positions": [[1.259, 1.78, 2.0], [1.259, 5.34, 2.0], [3.776, 1.78, 2.0], [3.776, 5.34, 2.0], [6.294, 1.78, 2.0], [6.294, 5.34, 2.0], [8.811, 1.78, 2.0], [8.811, 5.34, 2.0], [2.518, 3.56, 3.259], [2.518, 0.0, 3.259], [5.035, 3.56, 3.259], [5.035, 0.0, 3.259], [7.552, 3.56, 3.259], [7.552, 0.0, 3.259], [0.0, 3.56, 3.259], [0.0, 0.0, 3.259], [3.776, 5.34, 4.518], [3.776, 1.78, 4.518], [6.294, 5.34, 4.518], [6.294, 1.78, 4.518], [8.811, 5.34, 4.518], [8.811, 1.78, 4.518], [1.259, 5.34, 4.518], [1.259, 1.78, 4.518], [5.03, 0.0, 5.803], [5.041, 3.561, 5.803], [7.558, 0.0, 5.803], [7.547, 3.561, 5.803], [-0.005, 0.0, 5.803], [0.006, 3.561, 5.803], [2.523, 0.0, 5.803], [2.512, 3.561, 5.803], [6.294, 1.773, 7.061], [6.294, 5.347, 7.062], [8.811, 1.787, 7.061], [8.811, 5.334, 7.062], [1.259, 1.773, 7.061], [1.259, 5.347, 7.062], [3.776, 1.787, 7.061], [3.776, 5.334, 7.062], [7.554, 3.56, 8.366], [7.551, 0.0, 8.367], [-0.002, 3.561, 8.367], [0.002, 0.0, 8.367], [2.519, 3.561, 8.367], [2.516, 0.0, 8.367], [5.034, 3.56, 8.367], [5.037, 0.0, 8.367], [8.811, 5.365, 9.601], [8.812, 1.756, 9.602], [1.259, 5.317, 9.601], [1.259, 1.804, 9.602], [3.777, 5.364, 9.601], [3.776, 1.756, 9.601], [6.293, 5.317, 9.601], [6.294, 1.804, 9.601], [-0.009, 0.001, 10.864], [0.009, 3.559, 10.864], [2.528, 0.001, 10.863], [2.508, 3.56, 10.864], [5.026, 0.0, 10.864], [5.044, 3.56, 10.864], [7.562, 0.001, 10.865], [7.542, 3.559, 10.862], [6.293, -0.003, 12.685], [3.776, -3.56, 12.684], [1.261, -0.035, 12.683], [8.809, -3.518, 12.682]], "held_atoms": [0, 1, 2, 3, 4, 5, 6, 7, 8, 9, 10, 11, 12, 13, 14, 15, 16, 17, 18, 19, 20, 21, 22, 23], "kicked_atoms": [64], "direction_of_the_kick": [0, 0, 1], "moves_of_over_0.2_Å_by_the_end_of_the_trial_at_4.052_eV": {"Cl 64": [0.0, 0.0, 2.81]}}, "run_times": ["r²SCAN relaxation in VASP (68 atoms): 1,348 s on 32 vCPUs (Intel Xeon).", "single point in VASP (r²SCAN), 9 runs (67 to 68 atoms): 331 to 1,298 s each on 32 vCPUs (AMD EPYC, Intel Xeon).", "single points of a free atom or molecule in VASP, in several spin states (r²SCAN), 2 runs (1 atoms): 31 to 45 s each on 16 vCPUs (AMD EPYC).", "a leg of a r²SCAN trajectory in VASP, 7 runs (68 atoms): 4,139 to 7,786 s each on 32 vCPUs (AMD EPYC).", "single points in VASP (r²SCAN, r²SCAN+rVV10, PBEsol, RPBE), 2 runs (67 to 68 atoms): 495 to 515 s each on 32 vCPUs (Intel Xeon).", "single points of a free atom or molecule in VASP, in several spin states (r²SCAN, r²SCAN+rVV10, PBEsol, RPBE) (1 atoms): 41 s on 16 vCPUs (AMD EPYC).", "r²SCAN single point in VASP, with Bader's charges by critic2 (68 atoms): 442 s on 32 vCPUs (Intel Xeon)."]}